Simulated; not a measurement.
{"material": "Cu(001) on RuO₂(100) (rutile structure)", "family": "metal films on metallic oxides", "design": {"metal": "Cu(001)", "substrate": "RuO2(100)"}, "interface": "Cu(001) on RuO₂(100) (rutile structure)", "metal_structure": "fcc", "model": "A clean film on a clean face, at 0 K. It is strained to a common cell with at least six of its atoms to a layer, and never to a smaller one or a multiple of that, even where the two lattices match, so it usually meets the face at many different sites. The work of adhesion is the work to part them, or twice the metal's surface energy if that is less. The contact angle follows from it by the Young–Dupré equation.", "method": "r²SCAN+rVV10 with PAW at 450 eV, in the DFT code. The learned potential PET-MAD searched for the face's reconstruction and the film's placing, and DFT relaxed the lowest that it found, with the ceramic's lower half held and the film's outer layers rigid. There is no dipole correction. Each material's crystal and surface energy, and an insulator's band edges, were calculated once beforehand, and aren't among this design's timed runs.", "check_against_measurements": {"summary": "No measurement of wetting was found for these crystals, so the values are unchecked. On insulating oxides and halides, the same method's changes were 0.73 J/m² off, against 0.84 for predicting none.", "properties": {}}, "caution": "Some of these results are doubtful; see the notes after them.", "work_of_adhesion_J_per_m2": 1.96, "work_to_part_J_per_m2": 1.96, "work_to_part_before_sides_relax_J_per_m2": 2.64, "work_to_part_by_PET_MAD_J_per_m2": 1.53, "given_back_as_sides_relax_J_per_m2": {"film": 0.1, "ceramic": 0.57}, "contact_angle_degrees": 92, "metal_surface_energy_J_per_m2": 2.02, "ceramic_surface_energy_mean_of_both_faces_J_per_m2": 2.04, "first_layer_above_highest_ceramic_atom_angstrom": 1.47, "first_layer_to_nearest_ceramic_atom": {"Cu–O": {"least_angstrom": 1.84, "mean_angstrom": 2.16, "film_atoms": 13, "film_atoms_near_the_least": 10, "near_means_within_angstrom": 0.35}, "Cu–Ru": {"least_angstrom": 2.61, "mean_angstrom": 2.89, "film_atoms": 13, "film_atoms_near_the_least": 7, "near_means_within_angstrom": 0.35}}, "in_the_top_angstrom_of_a_cell_of_the_bare_face": "1 O and 1 Ru", "area_angstrom2": 83.2, "film_principal_strains": [0.0257, -0.0159], "angle_as_laid_between_film_shortest_in_plane_bond_and_face_shortest_repeat_degrees": 32.6, "k_mesh": [3, 3, 1], "crystals": ["RuO₂ is indexed in P42/mnm, with a = 4.467 Å, c = 3.104 Å, as DFT relaxed it. It started from the Crystallography Open Database's entry 9007541, which PET-MAD relaxed first."], "structure_relaxed_by_PET_MAD": {"cell_angstrom": [[-8.934, 0.0, 0.0], [0.0, -9.311, 0.0], [0.0, 0.0, 26.564]], "elements": ["O", "O", "O", "O", "O", "O", "Ru", "Ru", "Ru", "Ru", "Ru", "Ru", "O", "O", "O", "O", "O", "O", "O", "O", "O", "O", "O", "O", "Ru", "Ru", "Ru", "Ru", "Ru", "Ru", "O", "O", "O", "O", "O", "O", "O", "O", "O", "O", "O", "O", "Ru", "Ru", "Ru", "Ru", "Ru", "Ru", "O", "O", "O", "O", "O", "O", "O", "O", "O", "O", "O", "O", "Ru", "Ru", "Ru", "Ru", "Ru", "Ru", "O", "O", "O", "O", "O", "O", "Cu", "Cu", "Cu", "Cu", "Cu", "Cu", "Cu", "Cu", "Cu", "Cu", "Cu", "Cu", "Cu", "Cu", "Cu", "Cu", "Cu", "Cu", "Cu", "Cu", "Cu", "Cu", "Cu", "Cu", "Cu", "Cu", "Cu", "Cu", "Cu", "Cu", "Cu", "Cu", "Cu", "Cu", "Cu", "Cu", "Cu", "Cu", "Cu", "Cu", "Cu", "Cu", "Cu", "Cu", "Cu", "Cu", "Cu", "Cu", "Cu", "Cu", "Cu", "Cu"], "positions_angstrom": [[-2.852, -6.206, 5.5], [-7.319, -6.206, 5.5], [-2.852, -3.102, 5.5], [-7.319, -3.102, 5.5], [-2.852, -9.31, 5.5], [-7.319, -9.31, 5.5], [-2.308, -4.654, 6.453], [-6.775, -4.654, 6.453], [-2.308, -1.551, 6.453], [-6.775, -1.551, 6.453], [-2.308, -7.758, 6.453], [-6.775, -7.758, 6.453], [-1.327, -6.207, 7.292], [-5.794, -6.207, 7.292], [-1.327, -3.103, 7.292], [-5.794, -3.103, 7.292], [-1.327, -9.311, 7.292], [-5.794, -9.311, 7.292], [-3.598, -4.655, 7.823], [-8.065, -4.655, 7.823], [-3.598, -1.552, 7.823], [-8.065, -1.552, 7.823], [-3.598, -7.759, 7.823], [-8.065, -7.759, 7.823], [0.0, -6.207, 8.686], [-4.467, -6.207, 8.686], [0.0, -3.104, 8.686], [-4.467, -3.104, 8.686], [0.0, -9.311, 8.686], [-4.467, -9.311, 8.686], [-0.869, -4.656, 9.564], [-5.336, -4.656, 9.564], [-0.869, -1.552, 9.564], [-5.336, -1.552, 9.564], [-0.869, -7.76, 9.564], [-5.336, -7.76, 9.564], [-3.114, -6.212, 10.092], [-7.582, -6.209, 10.086], [-3.122, -3.1, 10.1], [-7.577, -3.108, 10.086], [-3.118, 0.002, 10.094], [-7.58, -0.002, 10.09], [-2.226, -4.661, 10.958], [-6.696, -4.658, 10.957], [-2.243, -1.542, 10.973], [-6.68, -1.555, 10.951], [-2.223, -7.757, 10.964], [-6.699, -7.761, 10.956], [-1.365, -6.213, 11.844], [-5.826, -6.208, 11.781], [-1.376, -3.109, 11.804], [-5.823, -3.1, 11.815], [-1.356, -9.3, 11.807], [-5.84, -9.312, 11.833], [-3.568, -4.675, 12.37], [-8.038, -4.683, 12.389], [-3.577, -1.509, 12.441], [-8.036, -1.597, 12.339], [-3.564, -7.776, 12.39], [-8.033, -7.756, 12.382], [-0.017, -6.229, 13.204], [-4.518, -6.24, 13.14], [-0.045, -3.134, 13.14], [-4.479, -3.121, 13.157], [0.005, -9.361, 13.114], [-4.535, -9.271, 13.234], [-0.999, -4.606, 14.133], [-5.308, -4.682, 14.001], [-0.894, -1.571, 13.954], [-5.336, -1.561, 14.165], [-0.739, -7.836, 14.168], [-5.634, -7.64, 14.066], [-8.52, -8.761, 15.668], [-9.812, -10.993, 15.798], [-7.768, -3.082, 15.81], [-8.947, -5.265, 15.658], [-10.693, -7.402, 15.699], [-11.846, -9.601, 15.762], [-13.218, -11.67, 15.664], [-11.211, -3.887, 15.518], [-12.609, -5.918, 15.793], [-13.748, -8.135, 15.699], [-6.537, -10.258, 15.555], [-14.729, -4.542, 15.781], [-6.973, -6.809, 15.475], [-6.724, -8.492, 17.416], [-8.084, -10.574, 17.472], [-6.032, -2.729, 17.501], [-7.414, -4.924, 17.502], [-8.754, -7.019, 17.438], [-10.162, -9.18, 17.525], [-11.544, -11.386, 17.471], [-9.496, -3.486, 17.5], [-10.827, -5.61, 17.464], [-12.225, -7.755, 17.523], [-13.613, -9.909, 17.478], [-12.894, -4.139, 17.451], [-14.321, -6.351, 17.501], [-8.444, -8.832, 19.284], [-9.818, -10.981, 19.284], [-7.756, -3.102, 19.284], [-9.131, -5.251, 19.284], [-10.505, -7.4, 19.284], [-11.88, -9.549, 19.284], [-13.254, -11.697, 19.284], [-11.192, -3.818, 19.284], [-12.567, -5.967, 19.284], [-13.941, -8.116, 19.284], [-6.382, -10.265, 19.284], [-14.629, -4.535, 19.284], [-7.069, -6.684, 19.284], [-6.726, -8.474, 21.064], [-8.1, -10.623, 21.064], [-6.038, -2.744, 21.064], [-7.413, -4.893, 21.064], [-8.787, -7.042, 21.064], [-10.162, -9.19, 21.064], [-11.536, -11.339, 21.064], [-9.474, -3.46, 21.064], [-10.849, -5.609, 21.064], [-12.223, -7.758, 21.064], [-13.598, -9.907, 21.064], [-12.91, -4.177, 21.064], [-14.285, -6.325, 21.064]]}, "structure_relaxed_by_DFT": {"cell_angstrom": [[-8.934, 0.0, 0.0], [0.0, -9.311, 0.0], [0.0, 0.0, 26.564]], "elements": ["O", "O", "O", "O", "O", "O", "Ru", "Ru", "Ru", "Ru", "Ru", "Ru", "O", "O", "O", "O", "O", "O", "O", "O", "O", "O", "O", "O", "Ru", "Ru", "Ru", "Ru", "Ru", "Ru", "O", "O", "O", "O", "O", "O", "O", "O", "O", "O", "O", "O", "Ru", "Ru", "Ru", "Ru", "Ru", "Ru", "O", "O", "O", "O", "O", "O", "O", "O", "O", "O", "O", "O", "Ru", "Ru", "Ru", "Ru", "Ru", "Ru", "O", "O", "O", "O", "O", "O", "Cu", "Cu", "Cu", "Cu", "Cu", "Cu", "Cu", "Cu", "Cu", "Cu", "Cu", "Cu", "Cu", "Cu", "Cu", "Cu", "Cu", "Cu", "Cu", "Cu", "Cu", "Cu", "Cu", "Cu", "Cu", "Cu", "Cu", "Cu", "Cu", "Cu", "Cu", "Cu", "Cu", "Cu", "Cu", "Cu", "Cu", "Cu", "Cu", "Cu", "Cu", "Cu", "Cu", "Cu", "Cu", "Cu", "Cu", "Cu", "Cu", "Cu", "Cu", "Cu"], "positions_angstrom": [[-2.852, -6.206, 5.5], [-7.319, -6.206, 5.5], [-2.852, -3.102, 5.5], [-7.319, -3.102, 5.5], [-2.852, -9.31, 5.5], [-7.319, -9.31, 5.5], [-2.308, -4.654, 6.453], [-6.775, -4.654, 6.453], [-2.308, -1.551, 6.453], [-6.775, -1.551, 6.453], [-2.308, -7.758, 6.453], [-6.775, -7.758, 6.453], [-1.327, -6.207, 7.292], [-5.794, -6.207, 7.292], [-1.327, -3.103, 7.292], [-5.794, -3.103, 7.292], [-1.327, -9.311, 7.292], [-5.794, -9.311, 7.292], [-3.598, -4.655, 7.823], [-8.065, -4.655, 7.823], [-3.598, -1.552, 7.823], [-8.065, -1.552, 7.823], [-3.598, -7.759, 7.823], [-8.065, -7.759, 7.823], [0.0, -6.207, 8.686], [-4.467, -6.207, 8.686], [0.0, -3.104, 8.686], [-4.467, -3.104, 8.686], [0.0, -9.311, 8.686], [-4.467, -9.311, 8.686], [-0.869, -4.656, 9.564], [-5.336, -4.656, 9.564], [-0.869, -1.552, 9.564], [-5.336, -1.552, 9.564], [-0.869, -7.76, 9.564], [-5.336, -7.76, 9.564], [-3.116, -6.214, 10.077], [-7.588, -6.205, 10.075], [-3.137, -3.112, 10.104], [-7.582, -3.108, 10.077], [-3.119, -0.005, 10.074], [-7.588, -0.007, 10.082], [-2.234, -4.67, 10.96], [-6.695, -4.66, 10.949], [-2.254, -1.553, 10.965], [-6.684, -1.553, 10.95], [-2.204, -7.764, 10.927], [-6.71, -7.76, 10.943], [-1.336, -6.216, 11.787], [-5.818, -6.215, 11.737], [-1.365, -3.118, 11.772], [-5.814, -3.1, 11.773], [-1.335, -9.31, 11.736], [-5.83, -9.307, 11.782], [-3.542, -4.717, 12.388], [-8.008, -4.678, 12.383], [-3.572, -1.522, 12.433], [-8.012, -1.61, 12.354], [-3.482, -7.803, 12.352], [-8.025, -7.762, 12.355], [-0.007, -6.233, 13.176], [-4.518, -6.39, 13.161], [-0.036, -3.156, 13.168], [-4.481, -3.174, 13.122], [-0.008, -9.383, 13.076], [-4.529, -9.241, 13.231], [-1.069, -4.629, 14.072], [-5.308, -4.774, 13.918], [-1.009, -1.57, 13.841], [-5.361, -1.551, 14.075], [-0.749, -7.851, 14.102], [-5.786, -7.655, 14.046], [-8.517, -8.686, 15.575], [-9.762, -10.906, 15.669], [-7.767, -3.009, 15.643], [-8.962, -5.174, 15.589], [-10.763, -7.328, 15.558], [-11.851, -9.543, 15.572], [-13.224, -11.608, 15.572], [-11.202, -3.788, 15.432], [-12.625, -5.806, 15.625], [-13.73, -8.024, 15.627], [-6.525, -10.185, 15.476], [-14.73, -4.438, 15.675], [-7.003, -6.706, 15.407], [-6.721, -8.405, 17.301], [-8.082, -10.497, 17.358], [-6.042, -2.649, 17.375], [-7.41, -4.846, 17.378], [-8.779, -6.949, 17.318], [-10.175, -9.11, 17.384], [-11.532, -11.297, 17.33], [-9.485, -3.399, 17.372], [-10.843, -5.527, 17.331], [-12.217, -7.67, 17.405], [-13.603, -9.832, 17.343], [-12.892, -4.06, 17.337], [-14.306, -6.262, 17.379], [-8.442, -8.755, 19.144], [-9.817, -10.904, 19.144], [-7.755, -3.025, 19.144], [-9.13, -5.174, 19.144], [-10.504, -7.322, 19.144], [-11.879, -9.471, 19.144], [-13.253, -11.62, 19.144], [-11.191, -3.741, 19.144], [-12.566, -5.89, 19.144], [-13.94, -8.039, 19.144], [-6.381, -10.188, 19.144], [-14.628, -4.458, 19.144], [-7.068, -6.606, 19.144], [-6.724, -8.397, 20.925], [-8.099, -10.546, 20.925], [-6.037, -2.667, 20.925], [-7.412, -4.816, 20.925], [-8.786, -6.964, 20.925], [-10.16, -9.113, 20.925], [-11.535, -11.262, 20.925], [-9.473, -3.383, 20.925], [-10.848, -5.532, 20.925], [-12.222, -7.681, 20.925], [-13.597, -9.829, 20.925], [-12.909, -4.099, 20.925], [-14.284, -6.248, 20.925]]}, "notes_on_the_results": {"known_limit": "There is no Hubbard U, and no spin unless the metal is a magnet, so the oxide's metal ions at the cut face may be poorly described. "}, "run_times": ["search of a film's placings with PET-MAD (124 atoms): 129 s on 16 vCPUs (AMD EPYC).", "r²SCAN+rVV10 relaxation of a slab, 5 runs (52 to 124 atoms): 46 to 652 s each on 16 vCPUs (AMD EPYC)."]}